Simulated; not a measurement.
{"formula": "CuTiO3", "space_group": "P-1", "property": "lattice thermal conductivity", "of": {"temperature_K": 600}, "method": {"name": "the phonons' Boltzmann equation with three-phonon, four-phonon and isotope scattering but none by spins, and wave-like tunnelling between branches, on forces from r²SCAN", "program": "The DFT code, phono3py 4.13 and FourPhonon 1.3, with our own scripts for the force constants", "known_error": "In our test of r²SCAN near 300 K on 7 crystals with such strongly damped phonons, it was typically a factor of 1.4 from the measured value, and mostly too low. None of those was a metal or a magnet, or held hydrogen."}, "notes": ["The crystal is taken as perfectly ordered, and any mixing of its elements on one kind of site, as in a solid solution, would usually lower the conductivity, and greatly if their masses differ widely.", "The conductivity is a mean over directions, for the perfect lattice as it is at 0 K, whether or not that survives to this temperature.", "The force constants were fitted to the forces in 70 randomly displaced supercells, with Born charges found by perturbation theory with PBEsol+U, on the crystal as relaxed in that, with a U of 7 eV on Cu.", "The forces are those of the antiferromagnetic state that was calculated, at 0 K. Heat that the spins carry is left out, and so is their scattering of phonons. That scattering would lower the lattice's part, above all where the spins are disordered. In our test at 300 K, MnF₂, MnO and MnTe, and NiO and Fe₂O₃ with a U, came out at 0.7 to 1.4 times their measured conductivities, but Cr₂O₃ at 3.4 times.", "The strongest bonds set the cubic forces' share, which says little of a loosely held atom.", "The carriers' medians are weighted by the heat that each mode carries, and that of the free path needn't be the product of the other two. These medians follow whichever modes still carry the heat, so more scattering can raise them.", "The carriers' speed along a direction is only its part that way, and the figures that name no direction are of the mean.", "Branches are counted from the lowest at each wavevector.", "The phonons' mesh has 891 wavevectors, and a listed mode's share of the heat is that of all its equivalent wavevectors together. The modes nearest Γ also stand for the longer waves that the mesh misses, so their shares, and those of the lowest frequencies, depend on the mesh. The four-phonon rates are sampled at random, so the lifetime and share of a mode that is scattered mostly that way can be far off.", "Tunnelling between branches is in the conductivity, and is left out of the shares of the heat and of the medians.", "An element's sites are numbered in the order in which the structure lists them.", "The heat capacity and the diffusivity too are the vibrations' alone.", "Wavevectors q are in the reciprocal axes of the conventional cell.", "The remaining notes are on the crystal's structure and ground state.", "r²SCAN can choose the wrong magnetic order, or give one to a crystal that really has none."], "caution": "Some of these results are doubtful; see the notes after them.", "values": {"conductivity_W_per_m_K": 4.5, "conductivity_by_axis_W_per_m_K": {"a": 5.1, "b": 5.1, "c": 5.0}, "principal_conductivities_W_per_m_K": [2.5, 5.2, 5.7], "isotopically_pure_conductivity_W_per_m_K": 4.5, "conductivity_in_100_nm_grains_W_per_m_K": 3.6, "frequency_below_which_heat_is_carried_in_100_nm_grains_cm-1": {"50%": 85, "90%": 303}, "percent_of_heat_by_the_lowest_three_branches_in_100_nm_grains": 66, "lattice_thermal_diffusivity_mm2_per_s": 1.2, "isochoric_heat_capacity_MJ_per_m3_K": 3.64, "heat_carriers": {"median_free_path_nm": 20, "median_speed_km_per_s": 3.7, "median_lifetime_ps": 4.5, "percent_of_heat_capacity_that_carries_half_the_heat": 0.51}, "heat_carriers_along_the_best_direction": {"median_speed_km_per_s": 2.9, "median_lifetime_ps": 5.0, "percent_of_heat_capacity_that_carries_half_the_heat": 0.28}, "heat_carriers_along_the_worst_direction": {"median_speed_km_per_s": 1.9, "median_lifetime_ps": 3.3, "percent_of_heat_capacity_that_carries_half_the_heat": 0.52}, "frequency_below_which_heat_is_carried_cm-1": {"50%": 70, "90%": 261}, "percent_of_heat_by_frequency_cm-1": {"0 to 50": 27, "50 to 100": 40, "100 to 150": 11, "150 to 200": 7, "200 to 250": 5, "250 to 300": 3, "300 to 350": 2, "350 to 400": 1, "over 400": 5}, "percent_of_heat_by_branch": {"1": 24, "2": 27, "3": 23, "4": 4, "5": 4, "6": 2, "7 to 30": 17}, "modes_that_carry_the_most_heat": [{"branch": 3, "at": "q = (1/11, 1/9, 0)", "equivalent_wavevectors": 2, "frequency_cm-1": 70, "speed_km_per_s": 8.2, "lifetime_ps": 11, "percent_of_heat": 3.3}, {"branch": 3, "at": "q = (0, 0, 1/9)", "equivalent_wavevectors": 2, "frequency_cm-1": 59, "speed_km_per_s": 7.7, "lifetime_ps": 9.8, "percent_of_heat": 2.6}, {"branch": 3, "at": "q = (1/11, 0, 0)", "equivalent_wavevectors": 2, "frequency_cm-1": 46, "speed_km_per_s": 6.9, "lifetime_ps": 13, "percent_of_heat": 2.5}, {"branch": 2, "at": "q = (1/11, 1/9, 1/9)", "equivalent_wavevectors": 2, "frequency_cm-1": 42, "speed_km_per_s": 4.3, "lifetime_ps": 30, "percent_of_heat": 2.4}, {"branch": 3, "at": "q = (0, 1/9, 1/9)", "equivalent_wavevectors": 2, "frequency_cm-1": 70, "speed_km_per_s": 7.7, "lifetime_ps": 7.8, "percent_of_heat": 2.2}, {"branch": 3, "at": "q = (0, 1/9, 0)", "equivalent_wavevectors": 2, "frequency_cm-1": 52, "speed_km_per_s": 6.9, "lifetime_ps": 9.9, "percent_of_heat": 2.1}, {"branch": 2, "at": "q = (1/11, 0, −1/9)", "equivalent_wavevectors": 2, "frequency_cm-1": 42, "speed_km_per_s": 4.3, "lifetime_ps": 25, "percent_of_heat": 1.9}, {"branch": 1, "at": "q = (1/11, 0, 0)", "equivalent_wavevectors": 2, "frequency_cm-1": 21, "speed_km_per_s": 4.1, "lifetime_ps": 27, "percent_of_heat": 1.8}], "heat_capacity_weighted_anharmonic_linewidth_percent_of_frequency": 6.0, "cubic_forces_at_classical_thermal_displacements_percent_of_harmonic": 22, "four_phonon_percent_of_heat_carrying_phonons_scattering": 18, "tunnelling_percent_of_conductivity": 19}, "structure": {"cell": {"a": 4.893, "b": 5.1, "c": 5.256, "alpha": 65.58, "beta": 88.07, "gamma": 63.66}, "sites": [["Cu", "2i", 0.1475, 0.2056, 0.4499], ["Ti", "2i", 0.3532, 0.791, 0.0546], ["O", "2i", 0.0454, 0.0026, 0.2476], ["O", "2i", 0.3128, 0.2398, 0.7609], ["O", "2i", 0.3889, 0.3765, 0.2067]], "relaxed_in": "r²SCAN", "starting_structure": "a calculated one from the Alexandria database"}, "ground_state": {"method": "r²SCAN", "program": "dft", "energy_above_hull_meV_per_atom": 50, "magnetic_order": "antiferromagnetic"}, "notes_on_the_results": {"notes": ["The direction of the lowest principal value lies 31° from the normal to a and c.", "The conductivity would be 19% higher without four-phonon scattering, and unchanged in the relaxation-time approximation.", "Our own correction for the longest sound waves, which phono3py's mesh samples poorly, gives 13% of the conductivity.", "The grains' walls are taken to scatter every phonon. The conductivity in grains includes 0.85 W/(m K) of tunnelling, which was calculated again with the walls' scattering added to the modes' widths.", "Tunnelling isn't calculated again for the mean values without four-phonon scattering and with one isotope of each element, but is held at 0.85 W/(m K).", "By the fitted force constants, the lowest optical mode at Γ is 126 cm⁻¹, with 84% of its kinetic energy on Cu; and the lowest mode of the waves that double the cell, at q = (0, 0, 1/2), is 66 cm⁻¹, with 49% of its kinetic energy on O (20% on O2 and 15% on O3) and 46% on Ti. A mode can be low because its atoms are heavy, so these shares needn't show which atom is held most loosely.", "At 600 K its phonons are strongly damped. Heat then also shifts their frequencies, which is left out, and can change the value by a third or more.", "A separate calculation of its harmonic spectrum, by frozen waves, found no imaginary mode at its own wavevectors.", "The remaining notes are on the crystal's structure and ground state.", "Without a U, the gap in r²SCAN of a compound with moments on an open d shell can be several times too narrow."]}, "run_times": {"this_property": ["Drawing of randomly displaced supercells: 2 s on 4 vCPUs (AMD EPYC).", "r²SCAN single point, 74 runs (spin-polarised): from 19 s (60 atoms, 2×2×2 k-mesh) to 2.7 min (100 atoms, 18 k-points) on 16 vCPUs, summing to 70 min.", "PBEsol+U single point, 4 runs (20 atoms, spin-polarised): from 5 s (24 k-points, light settings) to 19 s (48 k-points) on 4 vCPUs (AMD EPYC), summing to 51 s.", "PBEsol+U single point (20 atoms, 196 k-points, spin-polarised): 19 s on 16 vCPUs (AMD EPYC).", "PBEsol+U search for the lowest filling of the orbitals, 2 runs (20 atoms, 18 k-points, spin-polarised, light settings): 6 to 27 s each on 4 vCPUs (AMD EPYC).", "PBEsol+U relaxation (20 atoms, 48 k-points, spin-polarised, 8 steps): 27 s on 16 vCPUs (AMD EPYC).", "PBEsol+U single point with band energies, 3 runs (20 atoms, 196 k-points, spin-polarised): from 23 s (bands at 30 k-points) to 44 s (bands at 186 k-points) on 16 vCPUs (AMD EPYC), summing to 96 s.", "PBEsol+U DFPT permittivity and Born charges with their ground state (20 atoms, 75 k-points, 144-point k-mesh for the field's response in a reduced basis, spin-polarised): 4.8 min on 16 vCPUs (AMD EPYC).", "phono3py and FourPhonon, phonon Boltzmann transport with three-phonon scattering and randomly sampled four-phonon processes, after a fit of force constants to given forces (10 atoms, 891 three-phonon q-points): 10 min on 16 vCPUs (AMD EPYC).", "Together these used 23 vCPU-hours."]}}